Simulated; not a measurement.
{"material": "amorphous BeSiO₃ on SiGe", "family": "amorphous insulators on silicon, germanium and other cubic channels", "design": {"channel": "SiGe", "host": "Be", "guest": "Si", "share": 0.5, "nitrogen": 0}, "what": "one periodic stack of amorphous BeSiO₃ and SiGe(001), with two interfaces", "formula": "Be30Ge44O106Si74", "method": "A stack is periodic, with two abrupt interfaces on SiGe(001), and has no native oxide, interlayer, hydrogen or fixed charge. The insulator has just enough extra anions to take the electrons of the faces' cut bonds. The channel is an unstrained, ordered cell of eight atoms, and not a random alloy. The insulator was melted and quenched between the faces by the learned potential PET-MAD, with every mass set to 25 u, under restraints that keep the channel whole, its back bonds free of anions, the anions apart and the film unpolarised. Then r²SCAN relaxed it for up to about eight steps at one k-point, with the channel's inner planes held, and lined up the two sides by the potentials at their atoms. The insulator's edges are medians over 6 cells of the glass alone, which PET-MAD quenched and r²SCAN relaxed. They are from PBE0 with 1/ε∞ of exact exchange, in one snapshot of PET-MAD's zero-point and 300 K vibrations. The channel's edges are HSE06's at r²SCAN's lattice, with the valence edge raised as spin–orbit coupling raises r²SCAN's. The code is our DFT code, but for the channel's lattice and spin–orbit shift and the glass's ε∞, which are VASP's.", "check_against_measurements": {"summary": "This method failed its check, against internal photoemission from one group on 12 channels and photoemission from seven groups on silicon. Between channels, a change in the insulator's conduction edge over the channel's valence edge was 0.68 eV off (root mean square), where 0.5 was allowed and predicting no change gives 0.70. A change of insulator was 0.69 eV off for electrons, against 0.64, and 0.87 for holes, against 0.92. Without silica, both were about twice as far off as predicting no change. Against internal photoemission, the conduction edges of insulators other than silica lay 0.5 eV too low on silicon, on average, and 0.5 eV too high on germanium. Barriers for holes were 0.7 eV too high on average, and Al₂O₃'s and HfO₂'s on silicon 0.9 to 2.3 eV too high. Nine of the alloy channels weren't compared, SiGe among them. The channel's gap, which the barrier for electrons subtracts, is unchecked, as are the density, the permittivity and the bonds.", "properties": {}}, "caveats": ["The potential feels no long-range field, and it sets where the ions near the interface end up, and so the interface's dipole. Melting eight pairs again in r²SCAN moved their mean barriers by up to 0.7 eV, and the standard errors leave that out.", "A stack has a gap if r²SCAN gives it over 0.3 eV at its one k-point. The others are averaged in, and the mean is unsound if they are the majority.", "By our own rule, a cell is partly crystallised if its cations' strongest Bragg peak is over half a perfect crystal's. Glassy ones have 0.15 to 0.4 of it, and some lie between.", "The hybrid's gaps of these glasses can miss those of real films by about 2 eV either way. Silica's is 9.9 eV against a measured 8.9 (Afanas'ev and Stesmans, 2000)."], "this_stack": {"electron_barrier_ev": 4.607, "hole_barrier_ev": 3.496, "r2scan_gap_at_one_k_point_ev": 0.388}, "mean_of_all_stacks": {"electron_barrier_ev": 3.663, "hole_barrier_ev": 4.439, "percent_with_a_gap": 90.0}, "partly_crystallised": false, "strongest_bragg_peak_of_the_cations": 0.156, "mean_atom_of_the_channel_faces": {"bonds_to_insulator_anions": 1.938, "bonds_to_insulator_cations": 0.0, "bonds_along_the_face": 0.0, "share_with_under_four_bonds": 0.062}, "largest_force_left_ev_angstrom": 0.273, "quench_ps": 13.8, "structure_from_learned_potential": {"lattice_angstrom": [[11.106, 0.0, 0.0], [0.0, 11.106, 0.0], [0.0, 0.0, 32.779]], "sites_fractional": [["Si", 0.9786, 0.9764, 0.4227], ["Ge", 0.2757, 0.261, 0.423], ["Si", 0.0527, 0.5051, 0.4312], ["Ge", 0.2458, 0.7312, 0.4183], ["Si", 0.5232, 0.02, 0.4265], ["Ge", 0.7378, 0.2299, 0.4255], ["Si", 0.479, 0.4694, 0.4242], ["Ge", 0.779, 0.7561, 0.4243], ["Si", 0.1285, 0.3713, 0.3817], ["Ge", 0.387, 0.1187, 0.3811], ["Si", 0.1206, 0.8726, 0.3809], ["Ge", 0.3851, 0.6129, 0.3795], ["Si", 0.6205, 0.3688, 0.3827], ["Ge", 0.8764, 0.1176, 0.3811], ["Si", 0.624, 0.8713, 0.3853], ["Ge", 0.8949, 0.6057, 0.3863], ["Si", 0.003, 0.2469, 0.3404], ["Ge", 0.2468, 0.0003, 0.34], ["Si", 0.001, 0.7446, 0.3399], ["Ge", 0.2471, 0.498, 0.338], ["Si", 0.504, 0.2481, 0.3384], ["Ge", 0.742, 0.998, 0.3394], ["Si", 0.5058, 0.7481, 0.3405], ["Ge", 0.7481, 0.499, 0.3419], ["Si", 0.1223, 0.125, 0.2965], ["Ge", 0.3778, 0.375, 0.2965], ["Si", 0.1223, 0.625, 0.2965], ["Ge", 0.3778, 0.875, 0.2965], ["Si", 0.6223, 0.125, 0.2965], ["Ge", 0.8778, 0.375, 0.2965], ["Si", 0.6223, 0.625, 0.2965], ["Ge", 0.8778, 0.875, 0.2965], ["Si", 0.0027, 0.0, 0.2541], ["Ge", 0.2472, 0.25, 0.2541], ["Si", 0.0027, 0.5, 0.2541], ["Ge", 0.2472, 0.75, 0.2541], ["Si", 0.5027, 0.0, 0.2541], ["Ge", 0.7472, 0.25, 0.2541], ["Si", 0.5027, 0.5, 0.2541], ["Ge", 0.7472, 0.75, 0.2541], ["Si", 0.1223, 0.375, 0.2118], ["Ge", 0.3778, 0.125, 0.2118], ["Si", 0.1223, 0.875, 0.2118], ["Ge", 0.3778, 0.625, 0.2118], ["Si", 0.6223, 0.375, 0.2118], ["Ge", 0.8778, 0.125, 0.2118], ["Si", 0.6223, 0.875, 0.2118], ["Ge", 0.8778, 0.625, 0.2118], ["Si", 0.0027, 0.25, 0.1694], ["Ge", 0.2472, 0.0, 0.1694], ["Si", 0.0027, 0.75, 0.1694], ["Ge", 0.2472, 0.5, 0.1694], ["Si", 0.5027, 0.25, 0.1694], ["Ge", 0.7472, 0.0, 0.1694], ["Si", 0.5027, 0.75, 0.1694], ["Ge", 0.7472, 0.5, 0.1694], ["Si", 0.1223, 0.125, 0.1271], ["Ge", 0.3778, 0.375, 0.1271], ["Si", 0.1223, 0.625, 0.1271], ["Ge", 0.3778, 0.875, 0.1271], ["Si", 0.6223, 0.125, 0.1271], ["Ge", 0.8778, 0.375, 0.1271], ["Si", 0.6223, 0.625, 0.1271], ["Ge", 0.8778, 0.875, 0.1271], ["Si", 0.0039, 0.0043, 0.084], ["Ge", 0.2463, 0.2519, 0.0845], ["Si", 0.9942, 0.5099, 0.0867], ["Ge", 0.2461, 0.7551, 0.0853], ["Si", 0.5062, 0.9963, 0.0868], ["Ge", 0.7475, 0.2517, 0.0856], ["Si", 0.505, 0.5003, 0.0836], ["Ge", 0.7477, 0.7475, 0.0832], ["Si", 0.1173, 0.3901, 0.0476], ["Ge", 0.3843, 0.1223, 0.0475], ["Si", 0.1257, 0.8839, 0.0422], ["Ge", 0.3844, 0.6371, 0.0441], ["Si", 0.636, 0.3818, 0.0423], ["Ge", 0.8852, 0.1376, 0.0426], ["Si", 0.6219, 0.8743, 0.0423], ["Ge", 0.8773, 0.6277, 0.0398], ["Si", 0.9969, 0.2817, 0.0028], ["Ge", 0.2735, 0.9957, 0.9996], ["Si", 0.0136, 0.7522, 0.0006], ["Ge", 0.2213, 0.5421, 0.0079], ["Si", 0.5301, 0.2266, 0.0089], ["Ge", 0.743, 0.0174, 0.0026], ["Si", 0.4785, 0.7779, 0.9987], ["Ge", 0.7587, 0.502, 0.9885], ["O", 0.0336, 0.1204, 0.6084], ["O", 0.5901, 0.5535, 0.742], ["O", 0.0694, 0.3561, 0.5983], ["O", 0.6764, 0.7863, 0.746], ["O", 0.5886, 0.1649, 0.5204], ["O", 0.4901, 0.6586, 0.8026], ["O", 0.8307, 0.9515, 0.7794], ["O", 0.3606, 0.1273, 0.5342], ["O", 0.0763, 0.8218, 0.9029], ["O", 0.7648, 0.2692, 0.4768], ["O", 0.7364, 0.3236, 0.5536], ["Be", 0.1975, 0.558, 0.8459], ["Be", 0.6012, 0.2403, 0.7697], ["O", 0.0711, 0.4546, 0.922], ["O", 0.4432, 0.9853, 0.8444], ["Be", 0.9835, 0.8951, 0.9256], ["Si", 0.2531, 0.5013, 0.717], ["Be", 0.2423, 0.8236, 0.4978], ["Be", 0.6565, 0.5378, 0.6489], ["Be", 0.8438, 0.3074, 0.7698], ["Si", 0.4503, 0.4274, 0.6162], ["O", 0.9235, 0.2809, 0.6534], ["Be", 0.1032, 0.4166, 0.5123], ["O", 0.651, 0.0732, 0.8497], ["O", 0.139, 0.6213, 0.4383], ["Si", 0.9581, 0.735, 0.6624], ["O", 0.3211, 0.4054, 0.6894], ["Be", 0.5951, 0.9482, 0.8496], ["O", 0.4413, 0.2726, 0.9753], ["Be", 0.4174, 0.8914, 0.8788], ["Be", 0.5735, 0.996, 0.6542], ["O", 0.8322, 0.7192, 0.7935], ["O", 0.2558, 0.0644, 0.9532], ["Si", 0.5831, 0.7333, 0.9116], ["O", 0.2128, 0.6155, 0.69], ["O", 0.6302, 0.1298, 0.9931], ["Si", 0.7486, 0.8381, 0.7897], ["O", 0.7018, 0.5645, 0.8443], ["Be", 0.8337, 0.9845, 0.5538], ["O", 0.1659, 0.6948, 0.8402], ["O", 0.6834, 0.5366, 0.5245], ["Si", 0.0498, 0.2531, 0.6314], ["O", 0.4962, 0.0928, 0.6741], ["O", 0.0937, 0.1287, 0.8675], ["O", 0.2803, 0.4903, 0.9616], ["O", 0.4391, 0.223, 0.8604], ["O", 0.6153, 0.876, 0.677], ["O", 0.8347, 0.5886, 0.7333], ["O", 0.8119, 0.1026, 0.5349], ["O", 0.1819, 0.9255, 0.8388], ["Si", 0.6114, 0.8956, 0.5811], ["O", 0.3155, 0.785, 0.4619], ["O", 0.5329, 0.7132, 0.9591], ["Si", 0.9374, 0.3952, 0.9241], ["O", 0.1314, 0.7274, 0.5632], ["Si", 0.5626, 0.222, 0.6748], ["O", 0.5202, 0.7067, 0.5154], ["Be", 0.9695, 0.9467, 0.7802], ["Si", 0.1841, 0.8172, 0.8713], ["O", 0.234, 0.1839, 0.4689], ["O", 0.5014, 0.3238, 0.6464], ["O", 0.0875, 0.7649, 0.6443], ["O", 0.946, 0.3773, 0.7885], ["O", 0.3153, 0.8129, 0.8915], ["Be", 0.4535, 0.8123, 0.5284], ["O", 0.3783, 0.8768, 0.9887], ["O", 0.7015, 0.2117, 0.661], ["O", 0.2773, 0.5158, 0.8848], ["O", 0.638, 0.1054, 0.4342], ["O", 0.9761, 0.6829, 0.5021], ["O", 0.1902, 0.9398, 0.5935], ["Be", 0.8582, 0.5774, 0.6097], ["O", 0.5602, 0.2368, 0.7247], ["Si", 0.8036, 0.3022, 0.6796], ["Be", 0.2043, 0.6986, 0.6554], ["O", 0.5486, 0.8665, 0.8961], ["Si", 0.6684, 0.4495, 0.5635], ["Be", 0.8672, 0.81, 0.5887], ["O", 0.5463, 0.7773, 0.5987], ["O", 0.8661, 0.1647, 0.8492], ["O", 0.1419, 0.4349, 0.7408], ["O", 0.6129, 0.0072, 0.6106], ["O", 0.475, 0.3998, 0.9101], ["O", 0.4979, 0.5596, 0.6341], ["Be", 0.4982, 0.105, 0.7386], ["Si", 0.4699, 0.6232, 0.7538], ["O", 0.5276, 0.4197, 0.5736], ["O", 0.7188, 0.252, 0.7945], ["O", 0.0175, 0.0632, 0.4592], ["O", 0.2003, 0.3221, 0.5328], ["Be", 0.7651, 0.5826, 0.8855], ["O", 0.9593, 0.9322, 0.568], ["O", 0.9438, 0.7653, 0.71], ["O", 0.9308, 0.0194, 0.9143], ["Be", 0.0017, 0.7967, 0.4806], ["O", 0.1165, 0.652, 0.9892], ["Si", 0.1454, 0.0611, 0.8256], ["Si", 0.0262, 0.6427, 0.5456], ["Be", 0.3948, 0.3165, 0.9364], ["O", 0.9438, 0.2571, 0.9128], ["O", 0.0252, 0.8139, 0.7774], ["O", 0.7293, 0.5209, 0.6026], ["Be", 0.1826, 0.3974, 0.5782], ["O", 0.2585, 0.2969, 0.9231], ["Be", 0.4198, 0.515, 0.8861], ["Si", 0.7293, 0.2126, 0.5214], ["O", 0.6667, 0.2977, 0.8696], ["O", 0.4567, 0.7478, 0.7263], ["O", 0.3186, 0.8259, 0.5395], ["O", 0.7159, 0.7082, 0.4704], ["O", 0.3117, 0.734, 0.6182], ["Be", 0.2604, 0.3399, 0.6556], ["O", 0.7182, 0.6887, 0.9117], ["O", 0.504, 0.633, 0.8825], ["O", 0.0482, 0.0546, 0.7908], ["Si", 0.6157, 0.6252, 0.493], ["Si", 0.0632, 0.4556, 0.782], ["Be", 0.8214, 0.5528, 0.6875], ["Si", 0.0758, 0.0184, 0.5786], ["O", 0.5494, 0.5377, 0.4599], ["Si", 0.9577, 0.1331, 0.8856], ["Si", 0.4128, 0.1176, 0.8259], ["O", 0.3057, 0.4042, 0.6087], ["Be", 0.716, 0.7826, 0.6616], ["O", 0.4918, 0.4528, 0.8399], ["O", 0.1668, 0.2447, 0.6592], ["O", 0.0431, 0.4228, 0.4708], ["O", 0.5243, 0.9387, 0.5405], ["O", 0.0933, 0.513, 0.5452], ["O", 0.8447, 0.8092, 0.6381], ["O", 0.9076, 0.3806, 0.9769], ["O", 0.49, 0.1612, 0.786], ["Si", 0.2132, 0.4378, 0.921], ["Si", 0.9275, 0.6959, 0.7554], ["O", 0.5202, 0.9729, 0.7437], ["Si", 0.5601, 0.851, 0.7239], ["O", 0.6515, 0.8463, 0.8248], ["O", 0.344, 0.5523, 0.7528], ["Si", 0.4849, 0.0673, 0.5169], ["O", 0.0331, 0.6055, 0.7768], ["O", 0.9164, 0.5927, 0.6531], ["Si", 0.5279, 0.3341, 0.8684], ["Be", 0.1965, 0.1854, 0.9464], ["O", 0.9476, 0.8365, 0.9689], ["Be", 0.4552, 0.6894, 0.6182], ["O", 0.1275, 0.0856, 0.5331], ["O", 0.9084, 0.8554, 0.446], ["O", 0.1132, 0.875, 0.4924], ["O", 0.827, 0.2805, 0.7261], ["Si", 0.2375, 0.8057, 0.5817], ["Be", 0.087, 0.0097, 0.4932], ["Be", 0.697, 0.6336, 0.7302], ["O", 0.9126, 0.6674, 0.5776], ["O", 0.8414, 0.4863, 0.9082], ["O", 0.7504, 0.8719, 0.565], ["O", 0.6975, 0.6519, 0.6757], ["Be", 0.0922, 0.7181, 0.8003], ["O", 0.7448, 0.4387, 0.6739], ["O", 0.4595, 0.011, 0.4716], ["Si", 0.5648, 0.5862, 0.8362], ["O", 0.0957, 0.2179, 0.9762], ["Si", 0.7268, 0.1884, 0.8403], ["Si", 0.2353, 0.1879, 0.518], ["O", 0.146, 0.4584, 0.8223], ["O", 0.3798, 0.3744, 0.4423], ["O", 0.272, 0.1278, 0.8145]]}, "structure_after_r2scan": {"lattice_angstrom": [[11.106, 0.0, 0.0], [0.0, 11.106, 0.0], [0.0, 0.0, 32.779]], "sites_fractional": [["Si", 0.98, 0.9779, 0.4208], ["Ge", 0.2764, 0.2671, 0.4216], ["Si", 0.0498, 0.5088, 0.429], ["Ge", 0.2442, 0.7357, 0.4174], ["Si", 0.5239, 0.0243, 0.4246], ["Ge", 0.7367, 0.2328, 0.4237], ["Si", 0.4806, 0.4742, 0.422], ["Ge", 0.7778, 0.7602, 0.4239], ["Si", 0.1276, 0.3722, 0.3813], ["Ge", 0.3851, 0.1221, 0.3805], ["Si", 0.121, 0.8736, 0.3797], ["Ge", 0.3834, 0.6174, 0.3789], ["Si", 0.6207, 0.3701, 0.3816], ["Ge", 0.8762, 0.1205, 0.3804], ["Si", 0.623, 0.8717, 0.3853], ["Ge", 0.891, 0.6094, 0.3866], ["Si", 0.0036, 0.2481, 0.3395], ["Ge", 0.2473, 0.0009, 0.3391], ["Si", 0.0002, 0.7445, 0.3395], ["Ge", 0.2473, 0.4982, 0.3376], ["Si", 0.5037, 0.2489, 0.3377], ["Ge", 0.7414, 0.9981, 0.3391], ["Si", 0.5057, 0.749, 0.3396], ["Ge", 0.7489, 0.5002, 0.3411], ["Si", 0.1223, 0.125, 0.2965], ["Ge", 0.3778, 0.375, 0.2965], ["Si", 0.1223, 0.625, 0.2965], ["Ge", 0.3778, 0.875, 0.2965], ["Si", 0.6223, 0.125, 0.2965], ["Ge", 0.8778, 0.375, 0.2965], ["Si", 0.6223, 0.625, 0.2965], ["Ge", 0.8778, 0.875, 0.2965], ["Si", 0.0027, 0.0, 0.2541], ["Ge", 0.2472, 0.25, 0.2541], ["Si", 0.0027, 0.5, 0.2541], ["Ge", 0.2472, 0.75, 0.2541], ["Si", 0.5027, 0.0, 0.2541], ["Ge", 0.7472, 0.25, 0.2541], ["Si", 0.5027, 0.5, 0.2541], ["Ge", 0.7472, 0.75, 0.2541], ["Si", 0.1223, 0.375, 0.2118], ["Ge", 0.3778, 0.125, 0.2118], ["Si", 0.1223, 0.875, 0.2118], ["Ge", 0.3778, 0.625, 0.2118], ["Si", 0.6223, 0.375, 0.2118], ["Ge", 0.8778, 0.125, 0.2118], ["Si", 0.6223, 0.875, 0.2118], ["Ge", 0.8778, 0.625, 0.2118], ["Si", 0.0027, 0.25, 0.1694], ["Ge", 0.2472, 0.0, 0.1694], ["Si", 0.0027, 0.75, 0.1694], ["Ge", 0.2472, 0.5, 0.1694], ["Si", 0.5027, 0.25, 0.1694], ["Ge", 0.7472, 0.0, 0.1694], ["Si", 0.5027, 0.75, 0.1694], ["Ge", 0.7472, 0.5, 0.1694], ["Si", 0.1223, 0.125, 0.1271], ["Ge", 0.3778, 0.375, 0.1271], ["Si", 0.1223, 0.625, 0.1271], ["Ge", 0.3778, 0.875, 0.1271], ["Si", 0.6223, 0.125, 0.1271], ["Ge", 0.8778, 0.375, 0.1271], ["Si", 0.6223, 0.625, 0.1271], ["Ge", 0.8778, 0.875, 0.1271], ["Si", 0.0049, 0.0009, 0.0847], ["Ge", 0.2509, 0.2504, 0.0849], ["Si", 0.9948, 0.5055, 0.0862], ["Ge", 0.2443, 0.7563, 0.0857], ["Si", 0.4997, 0.0028, 0.0846], ["Ge", 0.7435, 0.2554, 0.0818], ["Si", 0.5033, 0.5008, 0.0812], ["Ge", 0.7442, 0.7485, 0.0833], ["Si", 0.1236, 0.3863, 0.048], ["Ge", 0.3813, 0.1292, 0.0412], ["Si", 0.1282, 0.8859, 0.0417], ["Ge", 0.376, 0.6363, 0.0432], ["Si", 0.6173, 0.3732, 0.0321], ["Ge", 0.8915, 0.1332, 0.0423], ["Si", 0.6131, 0.869, 0.0414], ["Ge", 0.885, 0.638, 0.0403], ["Si", 0.0123, 0.2696, 0.0041], ["Ge", 0.2624, 0.0015, 0.9946], ["Si", 0.0181, 0.7564, 0.0005], ["Ge", 0.2132, 0.5414, 0.0065], ["Si", 0.5232, 0.2132, 0.9944], ["Ge", 0.7369, 0.018, 0.009], ["Si", 0.4619, 0.7803, 0.9987], ["Ge", 0.7842, 0.4916, 0.9925], ["O", 0.0308, 0.1375, 0.6051], ["O", 0.5853, 0.5652, 0.7391], ["O", 0.0581, 0.3757, 0.6], ["O", 0.6697, 0.808, 0.7449], ["O", 0.5808, 0.1793, 0.516], ["O", 0.5017, 0.6612, 0.8039], ["O", 0.8233, 0.968, 0.7817], ["O", 0.3561, 0.1333, 0.5321], ["O", 0.0639, 0.8272, 0.9055], ["O", 0.7638, 0.2747, 0.4748], ["O", 0.731, 0.332, 0.5518], ["Be", 0.1879, 0.5704, 0.8484], ["Be", 0.5922, 0.2495, 0.7718], ["O", 0.0559, 0.4479, 0.9188], ["O", 0.432, 0.996, 0.8495], ["Be", 0.9705, 0.8984, 0.9287], ["Si", 0.2462, 0.5189, 0.7189], ["Be", 0.246, 0.8285, 0.498], ["Be", 0.657, 0.5481, 0.649], ["Be", 0.8371, 0.3173, 0.771], ["Si", 0.444, 0.4401, 0.6175], ["O", 0.9152, 0.2836, 0.654], ["Be", 0.101, 0.4246, 0.5115], ["O", 0.6396, 0.0841, 0.8517], ["O", 0.1354, 0.6254, 0.4349], ["Si", 0.9532, 0.7492, 0.6635], ["O", 0.308, 0.4229, 0.6898], ["Be", 0.5851, 0.9583, 0.8513], ["O", 0.4511, 0.2279, 0.9539], ["Be", 0.4074, 0.8967, 0.8826], ["Be", 0.5651, 0.0051, 0.6524], ["O", 0.8192, 0.7341, 0.7934], ["O", 0.2353, 0.0551, 0.946], ["Si", 0.5665, 0.7368, 0.9144], ["O", 0.2083, 0.6359, 0.6928], ["O", 0.6392, 0.1239, 0.9868], ["Si", 0.7379, 0.8546, 0.7896], ["O", 0.7037, 0.572, 0.8542], ["Be", 0.8293, 0.9913, 0.5523], ["O", 0.1564, 0.7075, 0.8423], ["O", 0.6728, 0.545, 0.525], ["Si", 0.0423, 0.266, 0.6311], ["O", 0.4853, 0.1057, 0.6665], ["O", 0.0829, 0.1387, 0.8807], ["O", 0.2649, 0.4713, 0.9619], ["O", 0.4409, 0.2347, 0.8682], ["O", 0.5986, 0.8832, 0.6761], ["O", 0.8289, 0.6034, 0.7333], ["O", 0.8005, 0.1071, 0.5329], ["O", 0.1788, 0.9406, 0.8467], ["Si", 0.6103, 0.9055, 0.5777], ["O", 0.3129, 0.7863, 0.4612], ["O", 0.5013, 0.7071, 0.9583], ["Si", 0.9273, 0.3931, 0.9314], ["O", 0.1269, 0.7381, 0.5639], ["Si", 0.5502, 0.2303, 0.6759], ["O", 0.5133, 0.7182, 0.5099], ["Be", 0.9617, 0.9611, 0.7863], ["Si", 0.1758, 0.8233, 0.8755], ["O", 0.2305, 0.1953, 0.4679], ["O", 0.4948, 0.3427, 0.6501], ["O", 0.0817, 0.7798, 0.6451], ["O", 0.9375, 0.3905, 0.7892], ["O", 0.3081, 0.8124, 0.8946], ["Be", 0.4579, 0.8045, 0.5387], ["O", 0.3739, 0.8869, 0.9858], ["O", 0.6908, 0.2239, 0.6636], ["O", 0.2652, 0.5255, 0.8874], ["O", 0.6433, 0.1037, 0.4316], ["O", 0.977, 0.6897, 0.5019], ["O", 0.1852, 0.9523, 0.5926], ["Be", 0.8572, 0.5851, 0.6101], ["O", 0.5427, 0.2352, 0.7271], ["Si", 0.7971, 0.3114, 0.6807], ["Be", 0.199, 0.7163, 0.6574], ["O", 0.5397, 0.8699, 0.8979], ["Si", 0.6632, 0.4568, 0.5638], ["Be", 0.8637, 0.8178, 0.5886], ["O", 0.5234, 0.7883, 0.5876], ["O", 0.8613, 0.161, 0.8502], ["O", 0.1332, 0.4534, 0.7424], ["O", 0.62, 0.0056, 0.6107], ["O", 0.4673, 0.4134, 0.9083], ["O", 0.491, 0.5758, 0.6325], ["Be", 0.4813, 0.1168, 0.7466], ["Si", 0.468, 0.6317, 0.7553], ["O", 0.524, 0.4251, 0.5755], ["O", 0.7122, 0.2577, 0.7961], ["O", 0.0198, 0.0659, 0.4568], ["O", 0.1925, 0.3282, 0.5332], ["Be", 0.7497, 0.5914, 0.8973], ["O", 0.9553, 0.943, 0.5671], ["O", 0.9388, 0.7803, 0.7112], ["O", 0.9101, 0.0213, 0.9186], ["Be", 0.0036, 0.8026, 0.4802], ["O", 0.1114, 0.6508, 0.9848], ["Si", 0.1373, 0.075, 0.8358], ["Si", 0.0249, 0.651, 0.5458], ["Be", 0.3897, 0.2813, 0.9167], ["O", 0.8993, 0.2639, 0.9149], ["O", 0.0162, 0.8299, 0.7805], ["O", 0.7272, 0.5288, 0.6026], ["Be", 0.1718, 0.4124, 0.5783], ["O", 0.2461, 0.2914, 0.9139], ["Be", 0.4036, 0.5342, 0.8965], ["Si", 0.7229, 0.2209, 0.5194], ["O", 0.6715, 0.304, 0.8728], ["O", 0.4486, 0.7583, 0.7295], ["O", 0.3182, 0.8305, 0.5408], ["O", 0.7189, 0.71, 0.47], ["O", 0.3051, 0.7479, 0.6194], ["Be", 0.2509, 0.3566, 0.6555], ["O", 0.7026, 0.6967, 0.9212], ["O", 0.4969, 0.6345, 0.8828], ["O", 0.0395, 0.0683, 0.8014], ["Si", 0.6115, 0.6325, 0.4916], ["Si", 0.0543, 0.4708, 0.7836], ["Be", 0.8231, 0.5618, 0.6882], ["Si", 0.0712, 0.0304, 0.5772], ["O", 0.5532, 0.5429, 0.4571], ["Si", 0.9359, 0.137, 0.8914], ["Si", 0.4044, 0.1304, 0.8331], ["O", 0.2993, 0.4173, 0.609], ["Be", 0.7113, 0.7973, 0.663], ["O", 0.5152, 0.4466, 0.8328], ["O", 0.1611, 0.2569, 0.658], ["O", 0.043, 0.4305, 0.4698], ["O", 0.5266, 0.953, 0.5384], ["O", 0.0948, 0.5219, 0.5446], ["O", 0.8391, 0.8206, 0.6381], ["O", 0.9165, 0.3771, 0.9832], ["O", 0.4776, 0.1734, 0.792], ["Si", 0.2018, 0.4298, 0.9196], ["Si", 0.9189, 0.7114, 0.7566], ["O", 0.5005, 0.9868, 0.742], ["Si", 0.547, 0.8643, 0.724], ["O", 0.6384, 0.8626, 0.8239], ["O", 0.3416, 0.5615, 0.7549], ["Si", 0.4813, 0.0761, 0.5144], ["O", 0.0225, 0.6206, 0.7789], ["O", 0.9143, 0.6059, 0.6538], ["Si", 0.5357, 0.3499, 0.8691], ["Be", 0.169, 0.1702, 0.9308], ["O", 0.939, 0.838, 0.9709], ["Be", 0.4453, 0.7023, 0.6168], ["O", 0.1233, 0.0929, 0.5312], ["O", 0.9097, 0.8583, 0.4442], ["O", 0.1155, 0.8806, 0.4915], ["O", 0.8186, 0.2904, 0.7275], ["Si", 0.2325, 0.8177, 0.582], ["Be", 0.0881, 0.0147, 0.4918], ["Be", 0.6911, 0.6461, 0.7276], ["O", 0.9102, 0.6745, 0.5776], ["O", 0.8169, 0.4945, 0.9319], ["O", 0.7484, 0.8745, 0.5627], ["O", 0.6927, 0.6649, 0.6748], ["Be", 0.0805, 0.7314, 0.8029], ["O", 0.7452, 0.4502, 0.6741], ["O", 0.4561, 0.0216, 0.4688], ["Si", 0.5688, 0.5851, 0.8383], ["O", 0.082, 0.2197, 0.966], ["Si", 0.7226, 0.1937, 0.8419], ["Si", 0.2311, 0.1963, 0.517], ["O", 0.1365, 0.4723, 0.824], ["O", 0.3802, 0.3808, 0.44], ["O", 0.2614, 0.1488, 0.8264]]}, "definitions": "The barrier for holes is the channel's valence edge less the insulator's, and that for electrons is the insulator's conduction edge less the channel's. By our own rule, the glass's valence edge passes over one filled level for every 20 anions, which in oxides usually puts it 0.2 to 0.7 eV under the highest, and with nitrogen can put it further. Its conduction edge passes over up to as many empty levels that are spread over fewer than ten atoms.", "run_times": ["r²SCAN and HSE06 on the channel's crystal in our DFT code (8 atoms): 40 s on 16 vCPUs (AMD EPYC).", "melt, quench and vibrations of the glass with PET-MAD, 6 runs (130 atoms): 3,384 to 3,526 s each on 4 vCPUs (AMD EPYC).", "r²SCAN relaxation of the glass in our DFT code, 6 runs (130 atoms): 120 to 765 s each on 16 vCPUs (AMD EPYC, Intel Xeon).", "levels of the glass in our DFT code, once with HSE06 and twice with dielectric-dependent PBE0, 6 runs (130 atoms): 273 to 659 s each on 16 vCPUs (AMD EPYC, Intel Xeon).", "melt and quench of the insulator on the channel with PET-MAD, 10 runs (254 atoms): 1,217 to 1,879 s each on 16 vCPUs (AMD EPYC).", "r²SCAN relaxation of the stack in our DFT code, 10 runs (254 atoms): 165 to 442 s each on 16 vCPUs (AMD EPYC, Intel Xeon)."]}